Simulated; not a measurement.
{"formula": "Ga4GeS4", "space_group": "Pa-3", "property": "Bader charges", "method": {"name": "r²SCAN, with Bader's analysis of the density", "program": "our DFT code", "known_error": "In our tests on over 100 crystals, our DFT code's and VASP's mean charges of an element differed by 0.01 e in the median, and by about 0.3 e at most, in perchlorates, where our DFT code's match a calculation with all the electrons."}, "notes": ["Sites are numbered by element in the order of the structure's list, and are given only where an element's atoms differ by 0.05 e or more.", "A Bader charge is not an oxidation state: in a salt it's usually smaller, and in an alloy it also counts how the atoms share the space.", "Our own script averages the atoms' charges, and gives any maximum of the density on a bond between two like atoms of a non-metal or metalloid to those atoms.", "The remaining notes are on the crystal's structure and ground state.", "The gap in r²SCAN is typically 20 to 30% too narrow, by our tests."], "structure": {"cell": {"a": 11.522}, "sites": [["Ga", "8c", 0.2218, 0.2218, 0.2218], ["Ga", "24d", 0.0387, 0.5661, 0.723], ["Ge", "8c", 0.0997, 0.0997, 0.0997], ["S", "8c", 0.4182, 0.4182, 0.4182], ["S", "24d", 0.084, 0.7475, 0.1618]], "relaxed_in": "r²SCAN", "starting_structure": "a calculated one from the Materials Project"}, "values": {"mean_charges_e": {"Ga": 1.0, "Ge": -0.29, "S": -0.93}, "charges_of_unlike_sites_e": {"S1": -0.89, "S2": -0.94}, "mean_basin_volumes_Å3": {"Ga": 14.7, "Ge": 25.2, "S": 26.8}}, "ground_state": {"method": "r²SCAN", "program": "our DFT code", "energy_above_hull_meV_per_atom": 8, "magnetic_order": "none"}, "run_times": {"this_property": ["Our DFT code, r²SCAN single point with Bader charges (72 atoms, 32 k-points): 90 s on 16 vCPUs (Intel Xeon)."]}}